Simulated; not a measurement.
{"formula": "Ti2GaSi3", "space_group": "Amm2", "property": "relaxed structure and formation energy", "method": {"name": "r²SCAN", "program": "dft", "known_error": "On alloys and other crystals with few anions or none in our tests, it missed measured formation enthalpies by 0.05 eV per atom and volumes by 1.5% on average. Its competing phases and elements may have used any of our builds. Put on one zero, their energies agreed within 0.13 meV per atom in nine of ten, but about one magnetic run in fifty ended in another state."}, "notes": ["A learned potential took the relaxation's first steps, and DFT finished it. No distortion of lower symmetry was looked for, except any that an order of spins or orbitals brings, so the crystal may be unstable against one.", "The hull is built from a list of measured and predicted phases of these elements, in the same method. Most of those were relaxed by a learned potential and then loosely by DFT, which in a few left the potential's cell as it was.", "In our tests the cohesive energies of 22 transition metals missed by 0.4 eV per atom on average, and a compound carries its elements' errors in proportion.", "The states at the Fermi level are averaged over about 0.1 eV.", "A label such as Ti1 counts that element's sites, in the structure's order.", "The formation energy is relative to ω-Ti (lower in r²SCAN than its usual form), α-Ga and diamond Si.", "The TiSi₂ in the mixture lies 23 meV per atom below its usual form, which is in space group Fddd (COD 1532210).", "Our list of phases has no other structure of this formula, so none was compared."], "structure": {"cell": {"a": 3.59, "b": 3.579, "c": 13.599}, "sites": [["Ti", "2a", 0, 0, 0], ["Ti", "2b", 0.5, 0, 0.197], ["Ga", "2a", 0, 0, 0.3471], ["Si", "2a", 0, 0, 0.6576], ["Si", "2b", 0.5, 0, 0.5396], ["Si", "2b", 0.5, 0, 0.8504]], "relaxed_in": "r²SCAN", "before_relaxation": {"source": "a calculated one, made by putting other elements into a structure from the Materials Project or the Crystallography Open Database and relaxing it with the learned potential PET-OMat", "space_group": "Amm2", "cell": {"a": 3.615, "b": 3.622, "c": 13.539}, "sites": [["Ti", "2a", 0, 0, 0], ["Ti", "2b", 0.5, 0, 0.1958], ["Ga", "2a", 0, 0, 0.3467], ["Si", "2a", 0, 0, 0.6572], ["Si", "2b", 0.5, 0, 0.5376], ["Si", "2b", 0.5, 0, 0.8497]]}}, "values": {"formation_energy_eV_per_atom": -0.531, "energy_above_hull_meV_per_atom": 10, "cohesive_energy_eV_per_atom": 4.9, "band_gap_eV": 0.0, "states_at_fermi_level_per_eV_per_atom": 0.32, "unenhanced_sommerfeld_coefficient_mJ_per_K2_per_mol_of_atoms": 0.74, "density_g_per_cm3": 4.75, "volume_Å3_per_atom": 14.56, "magnetic_order": "none", "dimensions_of_bonding": 3, "is_polar": true, "nearest_neighbours_Å": {"Si–Si": 2.41, "Ga–Si": 2.53, "Ti–Si": 2.59}, "neighbours": {"Ti1": "8 Si (4 at 2.59, 2 at 2.71 and 2 at 2.79 Å), 2 Ga at 2.74 Å and 2 Ti at 3.23 Å", "Ti2": "8 Si (4 at 2.59, 2 at 2.75 and 2 at 2.79 Å), 2 Ga at 2.72 Å and 2 Ti at 3.23 Å", "Ga": "8 Si (4 at 2.53, 2 at 3.14 and 2 at 3.17 Å) and 4 Ti (2 at 2.72 and 2 at 2.74 Å)", "Si1": "2 Si at 2.41 Å, 6 Ti (4 at 2.59 and 2 at 2.79 Å) and 2 Ga at 3.14 Å", "Si2": "2 Si at 2.41 Å, 6 Ti (4 at 2.59 and 2 at 2.79 Å) and 2 Ga at 3.17 Å [2 more Si at 3.13 Å]", "Si3": "4 Ga at 2.53 Å and 4 Ti (2 at 2.71 and 2 at 2.75 Å)"}, "shortest_distances_of_other_pairs_Å": {"Ga–Ga": 3.58}, "lowest_mixture_of_other_formulas": [{"formula": "TiSi2", "space_group": "Cmcm", "share_of_atoms": 0.667, "formation_energy_eV_per_atom": -0.547, "structure_is_from": "the Materials Project"}, {"formula": "TiGa3", "space_group": "I4/mmm", "share_of_atoms": 0.222, "formation_energy_eV_per_atom": -0.397, "structure_is_from": "the Materials Project"}, {"formula": "TiSi", "space_group": "Pnma", "share_of_atoms": 0.111, "formation_energy_eV_per_atom": -0.796, "structure_is_from": "the Materials Project"}], "energy_above_that_mixture_meV_per_atom": 10}, "notes_on_the_results": {"notes": ["The relaxed crystal is itself among the listed phases, one built by analogy with a form of Ti₂AlSi₃.", "No lower state came from starting with parallel spins."]}, "run_times": {"relaxation_and_ground_state": ["The learned potential PET-MAD, first guess at the structure, which DFT may not use (6 atoms): 12 s on 4 vCPUs (AMD EPYC).", "r²SCAN single point, 5 runs (6 atoms): from 5 s (384 k-points, light settings) to 24 s (100 k-points, spin-polarised) on 4 vCPUs, summing to 61 s.", "r²SCAN relaxation (6 atoms, 448 k-points, 6 steps): 37 s on 4 vCPUs (Intel Xeon Platinum 8259CL).", "r²SCAN single point with band energies (6 atoms, 540 k-points, bands at 400 k-points): 39 s on 4 vCPUs (Intel Xeon Platinum 8259CL).", "Together these used 9.9 vCPU-minutes."]}}